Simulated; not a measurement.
{"formula": "Cs2LuScS4", "space_group": "P-3m1", "property": "band gap", "method": {"name": "HSE06, without phonons or spin–orbit coupling, but for the values that name the coupling", "program": "dft", "known_error": "In our tests on 150 semiconductors to which it gave 1 to 4 eV, HSE06 missed the measured gap by 0.3 eV on average, and was up to about 1 eV too narrow in ionic ones."}, "structure": {"cell": {"a": 3.914, "c": 15.891}, "sites": [["Cs", "2d", "1/3", "2/3", 0.253], ["Lu", "1a", 0, 0, 0], ["Sc", "1b", 0, 0, 0.5], ["S", "2d", "1/3", "2/3", 0.5857], ["S", "2d", "1/3", "2/3", 0.9081]], "relaxed_in": "r²SCAN+rVV10", "starting_structure": "a calculated one from the Open Quantum Materials Database"}, "values": {"band_gap_eV": 2.8, "gap_type": "indirect", "valence_top_at": "Γ", "conduction_bottom_at": "M", "least_direct_gap_eV": 3.71, "least_direct_gap_at": "M", "band_gap_with_spin_orbit_eV": 2.75}, "ground_state": {"method": "r²SCAN+rVV10", "program": "dft", "energy_above_hull_meV_per_atom": 4, "band_gap_eV": 2.11, "magnetic_order": "none"}, "notes_on_the_results": {"notes": ["The gap with spin–orbit coupling is HSE06's, less the 0.05 eV that the coupling takes from the gap in r²SCAN on this structure."]}, "run_times": {"this_property": ["HSE06 single point with band energies (8 atoms, 72 k-points, bands at 2 k-points): 19 s on 16 vCPUs (AMD EPYC).", "r²SCAN single point, 2 runs (8 atoms): 6 s (72 k-points) and 10 s (225 k-points) on 4 vCPUs (AMD EPYC).", "r²SCAN single point with band energies, 2 runs (8 atoms, 72 k-points): 8 s (bands at 33 k-points) and 12 s (bands at 56 k-points) on 4 vCPUs (AMD EPYC).", "r²SCAN+SOC single point with band energies (8 atoms, 72 k-points, with a search for the band edges over many further k-points): 7 s on 16 vCPUs (AMD EPYC).", "Together these used 9.3 vCPU-minutes.", "Of these, the runs added for a study of the band edges with spin–orbit coupling (methods run: r²SCAN, r²SCAN+SOC) used 4.3 vCPU-minutes.", "A calculation may also rest on runs that weren't added for it."]}}